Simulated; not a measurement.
{"what": "The passage of one W atom through monolayer 1H-TaS₂ with no defect.", "series": ["Metals through monolayer 1H-TaS₂ with no defect (the metal changes)", "W through openings in monolayer 1H-TaS₂ (the opening changes)", "W through sheets with no defect (the sheet changes)"], "method": "Plane-wave PAW DFT in our DFT code, with a smooth cutoff about 330 eV, Gaussian smearing of 0.1 eV, a dipole correction and a search for lower electronic states at each minimum and top. Structures, and every value that names no other method, are from rev-vdW-DF2 on a shifted 2×2 k-mesh, at its own lattice constant. The values of r²SCAN+rVV10, RPBE are single points at those structures, and not their own minima or saddles. RPBE has no dispersion. In our tests r²SCAN+rVV10 made cells of this sheet magnetic with no guest, which is probably false and makes that method's values noisy. Each value under energies includes the change that rev-vdW-DF2 gave on a shifted 4×4 k-mesh. The periodic cell is neutral, with one guest, and the sheet free-standing, with no substrate, metal film or field. Energies are static, with no zero-point or thermal terms, and with collinear spin and no spin–orbit coupling.", "search": "The learned potential PET-MAD-S 1.6 proposed the structures: it dropped the atom on up to ten spots of each face (or of one, where they're alike) and put it at 16 random places in the sheet, all within 2.5 Å of the cell's middle, and relaxed 8 ways through, of which 3 had their minima relaxed in DFT. The minima and tops given here were then relaxed in rev-vdW-DF2, with every atom free and the cell fixed, the tops by a climbing elastic band. The atom was also dropped on any of the usual sites that those lacked in rev-vdW-DF2 itself. The path is the lowest over all those hops, which may be joined through copies by symmetry. Hops that looked far lower than the highest weren't climbed. No path was tried on which the atom stays behind in place of one of the sheet's, so a lower route may exist.", "lab_check": "The barriers are unchecked, as we found no measured one for a metal's passage through a known opening. Against related measurements, mostly on supported sheets or bulk crystals, r²SCAN+rVV10 missed two of our marks. Taking a top under the free atom's energy plus 0.3 eV as passable, it gave 4 of 5 reported outcomes (3 of them inferred with DFT's help), but not the only one that was blocked, Au at bilayer silica. For K on graphene it gave a binding 46% (0.46 eV) stronger, and a height just over 7% lower, than those on graphite, against marks of 25% and 7%. It met our marks on 6 bond lengths in graphene's holes (1.2% off on average; 4 are EXAFS fits of N-doped carbon powders) and on adatoms' sites and magnetism (5 of 6 right, but not Co's site).", "known_errors": "The search can miss a lower path or minimum. A second one, with other random starts and twice the effort, moved 5 of 58 random cases' barriers by over 0.1 eV: one down by 0.4 eV (53%), and four up by 8 to 14%. Another learned potential led DFT to a barrier over 0.1 eV lower in 2 of 27 (by 4 to 5%), and to such a deeper minimum in 1 of 28 (by 7% of its binding). Cells about twice as large moved 10 barriers by 0.05 eV on average (1.5% of their mean, but 45% of the smallest), and their binding energies by up to 7%, though the cases that depend most on the k-mesh weren't among them. In 4 cases VASP, on the same structures, differed by up to 0.02 eV in the barrier (at most 8%) and up to 0.13 eV in the binding energy (29% of that one).", "definitions": "A minimum counts if the guest has pulled none of the sheet's atoms from its place, or else only where no other was found. A landing is the lowest such one that an atom dropped from that side relaxed into, which can lie within the sheet, or at which the proposed paths stopped at over 2.1 Å from the middle on that side, if the way from there has the same top. A barrier is the path's top over that landing, so it leaves out the energy to get away again afterwards. The binding energy is the free atom's and the empty sheet's, less that of the deepest minimum that counts, which needn't lie on the path. A height is over the sheet's middle plane, as that lies about the atom. The solid metal is bcc W.", "empty_sheet": {"cell": "Ta16S32", "unstrained_lattice_constant_A": 3.325, "faces_are_alike": true, "widest_straight_channel_radius_to_the_nuclei_A": 1.92, "cell_moment_muB": {"rev-vdW-DF2": 0.0, "r²SCAN+rVV10": 0.02, "RPBE": 0.05}, "work_function_of_the_upper_face_eV": 6.12}, "free_atom_moment_muB": {"rev-vdW-DF2": 6.0, "r²SCAN+rVV10": 6.0, "RPBE": 6.0}, "energies": {"barrier_from_above_eV": {"rev-vdW-DF2": 1.96, "r²SCAN+rVV10": 2.09, "RPBE": 1.79}, "binding_energy_eV": {"rev-vdW-DF2": 6.85, "r²SCAN+rVV10": 5.89, "RPBE": 5.68}, "top_over_the_free_atom_eV": {"rev-vdW-DF2": -4.3, "r²SCAN+rVV10": -3.23, "RPBE": -3.25}, "top_over_the_deepest_minimum_eV": {"rev-vdW-DF2": 2.55, "r²SCAN+rVV10": 2.66, "RPBE": 2.43}, "deepest_minimum_over_the_solid_metal_eV": {"rev-vdW-DF2": 1.88}, "top_over_the_solid_metal_eV": {"rev-vdW-DF2": 4.44}}, "rates": {"about": "log₁₀ of the passages a second of an atom at the upper landing, by Arrhenius's law with an assumed, and not calculated, attempt frequency of 10¹³ per second. It leaves out getting away on the far side, and the atom's leaving by easier ways.", "at_100_C": {"rev-vdW-DF2": -13.5, "r²SCAN+rVV10": -15.2, "RPBE": -11.2, "spread_in_decades": 4.1}, "at_400_C": {"rev-vdW-DF2": -1.7, "r²SCAN+rVV10": -2.6, "RPBE": -0.4, "spread_in_decades": 2.2}}, "landing_from_above": {"nearest_neighbours_A": {"S": [2.23, 2.24, 2.3], "Ta": [2.68, 2.88, 2.9]}, "guest_hirshfeld_moment_muB": 0.0, "guest_bader_charge_e": 0.76, "largest_move_of_a_sheet_atom_A": 0.4, "cell_moment_muB": {"rev-vdW-DF2": 0.0, "r²SCAN+rVV10": 2.33, "RPBE": 1.2}, "work_function_of_the_upper_face_eV": 5.48}, "top_of_the_path": {"nearest_neighbours_A": {"S": [2.2, 2.39, 2.39, 2.44], "Ta": [2.77, 2.77, 3.2, 3.26]}, "guest_hirshfeld_moment_muB": 0.0, "guest_bader_charge_e": 1.01, "sheet_bonds_opened": ["S–Ta from 2.48 to 4.00 Å", "S–Ta from 2.48 to 3.24 Å", "S–Ta from 2.47 to 3.00 Å", "S–Ta from 2.47 to 4.04 Å", "S–Ta from 2.48 to 4.11 Å"], "sheet_bonds_made": ["S–Ta from 4.15 to 2.53 Å"], "largest_move_of_a_sheet_atom_A": 1.4, "cell_moment_muB": {"rev-vdW-DF2": 0.0, "r²SCAN+rVV10": 0.02, "RPBE": 0.0}, "work_function_of_the_upper_face_eV": 5.68, "energy_of_bending_the_sheet_alone_eV": 5.97}, "structures": {"about": "Cartesian positions in Å, from rev-vdW-DF2, of the guest and of 24 of the sheet's atoms about its way.", "cell": [[13.302, 0.0, 0.0], [-6.651, 11.52, 0.0], [0.0, 0.0, 17.0]], "empty": ["Ta 0.00 1.92 0.00", "S 1.66 0.96 1.57", "S 1.66 0.96 -1.57", "Ta -1.66 4.79 0.00", "S 0.00 3.84 1.57", "S 0.00 3.84 -1.57", "Ta 1.66 -0.96 0.00", "S 3.32 -1.92 1.56", "S 3.32 -1.92 -1.56", "Ta 3.31 1.92 0.00", "S -4.99 0.96 1.57", "S -4.99 0.96 -1.57", "Ta -4.98 -0.96 0.00", "S -3.33 -1.92 1.57", "S -3.33 -1.92 -1.57", "Ta -3.33 1.92 0.00", "S -1.66 0.96 1.57", "S -1.66 0.96 -1.57", "S -3.32 3.84 1.57", "S -3.32 3.84 -1.57", "Ta -0.01 -3.83 0.00", "Ta -1.67 -0.96 0.00", "S 0.00 -1.92 1.57", "S 0.00 -1.92 -1.57"], "landing_from_above": ["W -0.18 -0.09 2.08", "Ta 0.02 1.98 0.08", "S 1.80 1.03 1.74", "S 1.61 0.93 -1.48", "Ta -1.65 4.79 -0.01", "S 0.00 3.89 1.61", "S -0.01 3.82 -1.55", "Ta 1.73 -0.99 0.09", "S 3.37 -1.95 1.62", "S 3.31 -1.92 -1.55", "Ta 3.33 1.92 -0.01", "S -5.05 0.98 1.53", "S -5.00 0.94 -1.62", "Ta -4.95 -0.94 0.00", "S -3.30 -1.90 1.58", "S -3.33 -1.92 -1.56", "Ta -3.43 1.98 -0.05", "S -1.93 1.24 1.69", "S -1.66 0.98 -1.49", "S -3.37 3.91 1.51", "S -3.31 3.86 -1.62", "Ta 0.01 -3.96 -0.04", "Ta -1.63 -0.94 -0.01", "S 0.12 -2.28 1.70", "S 0.01 -1.93 -1.49"], "top_of_the_path": ["W -0.71 0.51 1.44", "Ta 0.69 2.79 0.72", "S 1.64 0.77 1.82", "S 1.56 1.05 -1.42", "Ta -1.75 4.85 0.33", "S -0.29 4.06 2.29", "S -0.07 3.87 -1.26", "Ta 1.76 -1.02 -0.04", "S 3.35 -1.93 1.55", "S 3.35 -1.96 -1.61", "Ta 3.52 1.74 -0.30", "S -5.18 0.79 1.70", "S -4.78 1.04 -1.38", "Ta -5.02 -0.99 -0.07", "S -3.32 -2.05 1.31", "S -3.45 -1.90 -1.84", "Ta -3.42 1.96 0.55", "S -2.33 1.17 2.78", "S -1.59 0.99 -0.72", "S -3.47 4.01 1.89", "S -3.25 3.73 -1.22", "Ta 0.01 -3.90 -0.12", "Ta -1.62 -1.34 -0.40", "S -0.06 -1.85 1.50", "S 0.17 -2.00 -1.77"]}, "run_times": ["relaxation with rev-vdW-DF2 in our DFT code (3 atoms): 9 s on 8 vCPUs (AMD EPYC).", "starting structures, relaxed by the learned potential PET-MAD-S 1.6 (48 atoms): 29 s on 4 vCPUs (AMD EPYC).", "rev-vdW-DF2 relaxations in our DFT code, with searches for lower electronic states, 14 runs (48 to 49 atoms): 63 to 249 s each on 16 vCPUs (AMD EPYC).", "a search for resting places and paths, by the learned potential PET-MAD-S 1.6 (49 atoms): 701 s on 8 vCPUs (AMD EPYC).", "rev-vdW-DF2 climbing elastic band in our DFT code, with a search for lower electronic states at its top, 4 runs (49 atoms): 206 to 388 s each on 16 vCPUs (AMD EPYC).", "single points in our DFT code, with searches for lower electronic states, by rev-vdW-DF2, r²SCAN+rVV10, RPBE, 5 runs (1 to 49 atoms): 26 to 1,253 s each on 16 vCPUs (AMD EPYC).", "single points in our DFT code, with searches for lower electronic states, by rev-vdW-DF2 (48 atoms): 94 s on 16 vCPUs (AMD EPYC).", "rev-vdW-DF2 relaxation of the solid metal in our DFT code (1 atoms): 9 s on 8 vCPUs (AMD EPYC)."]}